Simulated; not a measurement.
{"formula": "FeCr2O4", "space_group": "Cmcm", "property": "altermagnetism and spin splitting", "method": {"name": "r²SCAN+U (U = 2.5 eV on Fe and 1 eV on Cr)", "program": "dft", "known_error": "Its classing of a given order agreed with a second analysis for all 137 antiferromagnets in our tests, so it is as sure as the calculated order and structure."}, "notes": ["In the calculated order, spins are opposed in all of the Cr–Cr pairs at 2.86 Å and in none at 2.91 Å. The real crystal's pattern can be another.", "The remaining notes are on the crystal's structure and ground state.", "A real form can lie above another if it is made at high pressure or temperature. DFT can also misrank two forms, as r²SCAN puts rutile above anatase, and hcp Co above bcc.", "In our tests on oxides, the gap in r²SCAN with a U missed measured ones by 0.5 eV on average, and was about as often too wide as too narrow.", "r²SCAN+U can choose the wrong magnetic order, or give one to a crystal that really has none."], "structure": {"cell": {"a": 2.906, "b": 9.5, "c": 9.72}, "sites": [["Fe", "4c", 0, 0.1163, 0.25], ["Cr", "8f", 0, 0.3684, 0.0714], ["O", "4a", 0, 0, 0], ["O", "4c", 0, 0.4619, 0.25], ["O", "8f", 0, 0.2682, 0.6113]], "relaxed_in": "r²SCAN+U (U = 2.5 eV on Fe and 1 eV on Cr)", "starting_structure": "a calculated one from the Materials Project"}, "values": {"is_altermagnet": false, "largest_spin_moment_within_a_sphere_μB": 3.46, "best_other_order_less_best_altermagnet_meV_per_magnetic_atom": -34}, "ground_state": {"method": "r²SCAN+U", "program": "dft", "energy_above_hull_meV_per_atom": 117, "magnetic_order": "antiferromagnetic"}, "notes_on_the_results": {"notes": ["It isn't an altermagnet, since a translation takes one spin's atoms to the other's, which makes the two spins' bands the same at every k-point. Of the orders that were searched, the best altermagnet lies 34 meV per Fe or Cr atom higher. That compares the best order of each sort on the structure and k-points of the search's rougher runs, and so leaves out what each gains by relaxing.", "The remaining notes are on the crystal's structure and ground state.", "The crystal lies 117 meV per atom above another structure of this formula, in space group I4_1/amd."]}}